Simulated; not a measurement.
{"formula": "Mg2FeIr5Si2", "space_group": "P4/mbm", "property": "plasma frequency and Fermi velocity", "method": {"name": "r²SCAN", "program": "The DFT code and BoltzTraP2 26.3.1", "known_error": "In our tests on 28 metals, its plasma frequencies missed the measured ones by 13% in the median and were mostly too high, most of all in the magnets Fe and FeSn, at 1.7 and 2.6 times the measured."}, "notes": ["BoltzTraP2 interpolated the bands from 504 irreducible k-points. The sums over the Fermi surface are at 300 K, without spin–orbit coupling. The plasma frequency is Drude's, unscreened. All electrons are taken to have one mean free path λ, which isn't calculated. Correlations that make electrons heavier are left out.", "These are the figures of the magnetic order that is given, and can change much with that order.", "The remaining notes are on the crystal's structure and ground state.", "r²SCAN puts the magnetic metals Cr, Fe and Co too low in energy beside many of their compounds, so one that has been made can seem unstable, most of all where that element is among its competing phases.", "r²SCAN can give a metal moments that are too large, or that the real one lacks, and can choose the wrong order."], "structure": {"cell": {"a": 9.43, "c": 3.296}, "sites": [["Mg", "4g", 0.1713, 0.6713, 0], ["Fe", "2a", 0, 0, 0], ["Ir", "2c", 0, 0.5, 0.5], ["Ir", "8j", 0.0716, 0.2025, 0.5], ["Si", "4g", 0.37, 0.87, 0]], "relaxed_in": "r²SCAN", "starting_structure": "a calculated one from the Alexandria database"}, "values": {"plasma_frequency_eV": 3.83, "rms_fermi_velocity_1e5_m_per_s": 5.79, "resistivity_times_mean_free_path_1e-16_ohm_m2": 20.6, "lowest_plasma_frequency_eV": 2.21, "highest_plasma_frequency_eV": 5.84, "resistivity_times_mean_free_path_along_best_axis_1e-16_ohm_m2": 9.15, "resistivity_times_mean_free_path_along_worst_axis_1e-16_ohm_m2": 55.0, "spin_polarisation_of_current_percent": 34}, "ground_state": {"method": "r²SCAN", "program": "dft", "energy_above_hull_meV_per_atom": 64, "magnetic_order": "ferromagnetic"}, "notes_on_the_results": {"notes": ["The plasma frequency is 2.21 eV in the ab plane and 5.84 along c, with a root mean square of 3.83.", "The resistivity times λ is 55.0 × 10⁻¹⁶ Ω m² in the ab plane and 9.15 along c, with a harmonic mean of 20.6.", "The mean plasma frequency is 3.14 eV for the majority spin and 2.19 eV for the minority spin, which add in squares. In these sums the two spins have 0.13 and 0.12 states per eV and atom, with root-mean-square velocities of 6.56 and 4.80 × 10⁵ m/s. With one relaxation time, the current's spin polarisation is 34%, in favour of the majority spin."]}, "run_times": {"this_property": ["r²SCAN single point with band energies, 8 runs (20 atoms, 324 k-points, spin-polarised): from 45 s (bands at 252 k-points) to 2.5 min (bands at 320 k-points) on 16 vCPUs, summing to 12 min.", "BoltzTraP2, band interpolation and Boltzmann transport, 4 runs (20 atoms): from 5 s (25 bands, 40 irreducible k-points) to 13 s (26 bands, 504 irreducible k-points) on 4 vCPUs (AMD EPYC), summing to 34 s.", "Together these used 3.3 vCPU-hours."]}}